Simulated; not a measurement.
{"material": "Fe(110) on B-ended Mo₂B(001) (CuAl₂ structure)", "family": "metal films on borides", "design": {"metal": "Fe(110)", "substrate": "Mo2B(001):B"}, "interface": "Fe(110) on B-ended Mo₂B(001) (CuAl₂ structure)", "metal_structure": "bcc", "model": "A clean film on a clean face, at 0 K. It is strained to a common cell with at least six of its atoms to a layer, and never to a smaller one or a multiple of that, even where the two lattices match, so it usually meets the face at many different sites. The work of adhesion is the work to part them, or twice the metal's surface energy if that is less. The contact angle follows from it by the Young–Dupré equation.", "method": "r²SCAN+rVV10 with PAW at 450 eV, in the DFT code. The learned potential PET-MAD searched for the face's reconstruction and the film's placing, and DFT relaxed the lowest that it found, with the ceramic's lower half held and the film's outer layers rigid. There is no dipole correction. Each material's crystal and surface energy, and an insulator's band edges, were calculated once beforehand, and aren't among this design's timed runs.", "check_against_measurements": {"summary": "The work of adhesion was compared with published wetting, mostly read at second hand (Samsonov 1973, Passerone 2006 and 2007, and others). Nearly all is of liquid drops, whose works were divided by 0.78, the median ratio of the liquids' measured tensions to the calculated surface energies. On 18 pairs, changes were 1.21 J/m² off, against 1.36 for predicting none. All 18 were calculated to wet fully, though 13 were measured at over 90°, perhaps on oxidised faces. Each value is then twice the metal's surface energy, whatever the substrate. With one disputed pair, Cu on TiB₂, the method is no better than predicting no change. The height is unchecked. Those pairs are all on TiB₂, ZrB₂ and HfB₂, so the other borides are unchecked, as are films of Sb, Bi and compounds.", "properties": {"work of adhesion": {"bar": "missed, with an error in a change of 1.21 J/m² where at most 0.45 was allowed, and 55% of signs right where 80% were needed", "least_change_taken_as_resolved": "1.3 J/m²"}}}, "warnings": ["This face's ending names its highest atoms, or an ionic crystal's highest cation, which needn't make up its whole outer plane.", "PET-MAD has no spin and distorts iron films, so this placing is little better than random. A defect left in the film can lower the work by about 0.25 J/m².", "The pair was screened for reactions by a potential with no spin, which can miss this metal's."], "work_of_adhesion_J_per_m2": 4.9, "work_to_part_J_per_m2": 4.9, "work_to_part_before_sides_relax_J_per_m2": 5.32, "work_to_part_by_PET_MAD_J_per_m2": 5.19, "given_back_as_sides_relax_J_per_m2": {"film": 0.13, "ceramic": 0.29}, "contact_angle_degrees": 43, "metal_surface_energy_J_per_m2": 2.84, "ceramic_surface_energy_mean_of_both_faces_J_per_m2": 3.36, "first_layer_above_highest_ceramic_atom_angstrom": 1.46, "first_layer_to_nearest_ceramic_atom": {"Fe–Mo": {"least_angstrom": 2.59, "mean_angstrom": 2.67, "film_atoms": 16, "film_atoms_near_the_least": 16, "near_means_within_angstrom": 0.35}, "Fe–B": {"least_angstrom": 1.98, "mean_angstrom": 2.19, "film_atoms": 16, "film_atoms_near_the_least": 12, "near_means_within_angstrom": 0.35}}, "in_the_top_angstrom_of_a_cell_of_the_bare_face": "2 B and 4 Mo", "area_angstrom2": 91.7, "film_principal_strains": [0.0274, -0.0314], "angle_as_laid_between_film_shortest_in_plane_bond_and_face_shortest_repeat_degrees": 33.7, "k_mesh": [5, 2, 1], "crystals": ["Mo₂B is indexed in I4/mcm, with a = 5.530 Å, c = 4.740 Å, as DFT relaxed it. It started from the Crystallography Open Database's entry 1511240, which PET-MAD relaxed first."], "structure_relaxed_by_PET_MAD": {"cell_angstrom": [[5.53, 0.0, 0.0], [0.0, 16.59, 0.0], [0.0, 0.0, 26.024]], "elements": ["Mo", "Mo", "Mo", "Mo", "Mo", "Mo", "Mo", "Mo", "Mo", "Mo", "Mo", "Mo", "B", "B", "B", "B", "B", "B", "Mo", "Mo", "Mo", "Mo", "Mo", "Mo", "Mo", "Mo", "Mo", "Mo", "Mo", "Mo", "B", "B", "B", "B", "B", "B", "Mo", "Mo", "Mo", "Mo", "Mo", "Mo", "Mo", "Mo", "Mo", "Mo", "Mo", "Mo", "B", "B", "B", "B", "B", "B", "Mo", "Mo", "Mo", "Mo", "Mo", "Mo", "Mo", "Mo", "Mo", "Mo", "Mo", "Mo", "B", "B", "B", "B", "B", "B", "Fe", "Fe", "Fe", "Fe", "Fe", "Fe", "Fe", "Fe", "Fe", "Fe", "Fe", "Fe", "Fe", "Fe", "Fe", "Fe", "Fe", "Fe", "Fe", "Fe", "Fe", "Fe", "Fe", "Fe", "Fe", "Fe", "Fe", "Fe", "Fe", "Fe", "Fe", "Fe", "Fe", "Fe", "Fe", "Fe", "Fe", "Fe", "Fe", "Fe", "Fe", "Fe", "Fe", "Fe", "Fe", "Fe", "Fe", "Fe", "Fe", "Fe", "Fe", "Fe", "Fe", "Fe", "Fe", "Fe", "Fe", "Fe", "Fe", "Fe", "Fe", "Fe", "Fe", "Fe"], "positions_angstrom": [[3.636, 0.998, 5.507], [3.636, 6.528, 5.507], [3.636, 12.058, 5.507], [0.992, 1.898, 5.504], [0.992, 7.428, 5.504], [0.992, 12.958, 5.504], [1.894, 4.54, 5.502], [1.894, 10.07, 5.502], [1.894, 15.6, 5.502], [4.539, 3.633, 5.5], [4.539, 9.163, 5.5], [4.539, 14.693, 5.5], [2.765, 2.768, 6.698], [2.765, 8.298, 6.698], [2.765, 13.829, 6.698], [5.53, 16.589, 6.406], [5.53, 5.529, 6.406], [5.53, 11.059, 6.406], [0.936, 3.733, 7.783], [0.936, 9.263, 7.783], [0.936, 14.793, 7.783], [3.732, 4.594, 7.783], [3.732, 10.124, 7.783], [3.732, 15.654, 7.783], [4.595, 1.799, 7.784], [4.595, 7.329, 7.784], [4.595, 12.859, 7.784], [1.799, 0.935, 7.784], [1.799, 6.465, 7.784], [1.799, 11.995, 7.784], [2.765, 2.765, 8.983], [2.765, 8.295, 8.983], [2.765, 13.825, 8.983], [0.0, 0.0, 8.982], [0.0, 5.53, 8.982], [0.0, 11.06, 8.982], [3.689, 0.93, 10.217], [3.667, 6.493, 10.196], [3.725, 11.98, 10.155], [0.913, 1.804, 10.206], [0.94, 7.374, 10.216], [0.961, 12.907, 10.158], [1.807, 4.605, 10.158], [1.859, 10.091, 10.206], [1.832, 15.66, 10.217], [4.565, 3.681, 10.156], [4.597, 9.22, 10.217], [4.622, 14.784, 10.196], [0.004, 0.001, 11.528], [-0.051, 5.517, 11.367], [0.062, 11.065, 11.396], [2.703, 2.771, 11.408], [2.761, 8.296, 11.541], [2.817, 13.811, 11.382], [0.755, 3.61, 12.405], [0.957, 9.272, 12.668], [1.087, 14.775, 12.656], [3.532, 4.693, 12.41], [3.851, 10.114, 12.64], [3.711, 15.607, 12.603], [4.445, 1.818, 12.636], [4.585, 7.308, 12.604], [4.764, 12.987, 12.409], [1.807, 0.974, 12.668], [1.675, 6.478, 12.656], [2.008, 11.902, 12.406], [2.64, 2.988, 13.373], [2.784, 8.286, 13.538], [2.893, 13.602, 13.387], [-0.019, -0.007, 13.543], [-0.129, 5.305, 13.392], [0.124, 11.285, 13.376], [6.864, 8.187, 14.953], [5.491, 6.312, 14.998], [6.634, 12.686, 14.604], [5.625, 10.332, 15.005], [4.351, 8.486, 14.81], [8.642, 6.385, 14.69], [6.963, 16.479, 14.955], [5.184, 14.681, 14.693], [4.081, 12.326, 14.747], [8.023, 10.38, 14.7], [7.192, 20.982, 14.602], [5.801, 18.672, 14.697], [3.942, 16.781, 14.81], [8.339, 14.605, 14.996], [4.214, 20.616, 14.749], [8.199, 18.626, 15.003], [8.483, 7.782, 16.654], [7.109, 5.778, 16.623], [8.08, 11.983, 16.573], [7.031, 9.809, 16.725], [5.442, 7.862, 16.778], [4.073, 5.634, 16.682], [8.381, 16.155, 16.779], [6.718, 14.076, 16.622], [5.592, 11.951, 16.677], [3.977, 9.964, 16.653], [8.234, 20.245, 16.676], [6.795, 18.105, 16.724], [5.34, 16.078, 16.653], [4.224, 13.928, 16.681], [5.744, 20.276, 16.573], [4.317, 18.256, 16.653], [6.912, 8.494, 18.506], [5.529, 6.42, 18.506], [6.912, 12.641, 18.506], [5.529, 10.568, 18.506], [4.147, 8.494, 18.506], [8.294, 6.42, 18.506], [6.912, 16.789, 18.506], [5.529, 14.715, 18.506], [4.147, 12.641, 18.506], [8.294, 10.568, 18.506], [6.912, 20.936, 18.506], [5.529, 18.863, 18.506], [4.147, 16.789, 18.506], [8.294, 14.715, 18.506], [4.147, 20.936, 18.506], [8.294, 18.863, 18.506], [8.294, 8.494, 20.524], [6.912, 6.42, 20.524], [8.294, 12.641, 20.524], [6.912, 10.568, 20.524], [5.529, 8.494, 20.524], [4.147, 6.42, 20.524], [8.294, 16.789, 20.524], [6.912, 14.715, 20.524], [5.529, 12.641, 20.524], [4.147, 10.568, 20.524], [8.294, 20.936, 20.524], [6.912, 18.863, 20.524], [5.529, 16.789, 20.524], [4.147, 14.715, 20.524], [5.529, 20.936, 20.524], [4.147, 18.863, 20.524]]}, "structure_relaxed_by_DFT": {"cell_angstrom": [[5.53, 0.0, 0.0], [0.0, 16.59, 0.0], [0.0, 0.0, 26.024]], "elements": ["Mo", "Mo", "Mo", "Mo", "Mo", "Mo", "Mo", "Mo", "Mo", "Mo", "Mo", "Mo", "B", "B", "B", "B", "B", "B", "Mo", "Mo", "Mo", "Mo", "Mo", "Mo", "Mo", "Mo", "Mo", "Mo", "Mo", "Mo", "B", "B", "B", "B", "B", "B", "Mo", "Mo", "Mo", "Mo", "Mo", "Mo", "Mo", "Mo", "Mo", "Mo", "Mo", "Mo", "B", "B", "B", "B", "B", "B", "Mo", "Mo", "Mo", "Mo", "Mo", "Mo", "Mo", "Mo", "Mo", "Mo", "Mo", "Mo", "B", "B", "B", "B", "B", "B", "Fe", "Fe", "Fe", "Fe", "Fe", "Fe", "Fe", "Fe", "Fe", "Fe", "Fe", "Fe", "Fe", "Fe", "Fe", "Fe", "Fe", "Fe", "Fe", "Fe", "Fe", "Fe", "Fe", "Fe", "Fe", "Fe", "Fe", "Fe", "Fe", "Fe", "Fe", "Fe", "Fe", "Fe", "Fe", "Fe", "Fe", "Fe", "Fe", "Fe", "Fe", "Fe", "Fe", "Fe", "Fe", "Fe", "Fe", "Fe", "Fe", "Fe", "Fe", "Fe", "Fe", "Fe", "Fe", "Fe", "Fe", "Fe", "Fe", "Fe", "Fe", "Fe", "Fe", "Fe"], "positions_angstrom": [[3.636, 0.998, 5.507], [3.636, 6.528, 5.507], [3.636, 12.058, 5.507], [0.992, 1.898, 5.504], [0.992, 7.428, 5.504], [0.992, 12.958, 5.504], [1.894, 4.54, 5.502], [1.894, 10.07, 5.502], [1.894, 15.6, 5.502], [4.539, 3.633, 5.5], [4.539, 9.163, 5.5], [4.539, 14.693, 5.5], [2.765, 2.768, 6.698], [2.765, 8.298, 6.698], [2.765, 13.829, 6.698], [5.53, 16.589, 6.406], [5.53, 5.529, 6.406], [5.53, 11.059, 6.406], [0.936, 3.733, 7.783], [0.936, 9.263, 7.783], [0.936, 14.793, 7.783], [3.732, 4.594, 7.783], [3.732, 10.124, 7.783], [3.732, 15.654, 7.783], [4.595, 1.799, 7.784], [4.595, 7.329, 7.784], [4.595, 12.859, 7.784], [1.799, 0.935, 7.784], [1.799, 6.465, 7.784], [1.799, 11.995, 7.784], [2.765, 2.765, 8.983], [2.765, 8.295, 8.983], [2.765, 13.825, 8.983], [0.0, 0.0, 8.982], [0.0, 5.53, 8.982], [0.0, 11.06, 8.982], [3.703, 0.942, 10.201], [3.687, 6.49, 10.181], [3.72, 11.993, 10.14], [0.925, 1.809, 10.182], [0.941, 7.356, 10.2], [0.956, 12.899, 10.141], [1.811, 4.599, 10.139], [1.843, 10.1, 10.181], [1.828, 15.65, 10.2], [4.572, 3.694, 10.14], [4.59, 9.234, 10.2], [4.605, 14.783, 10.181], [0.001, -0.0, 11.502], [-0.038, 5.523, 11.373], [0.039, 11.068, 11.374], [2.726, 2.773, 11.385], [2.765, 8.295, 11.51], [2.803, 13.819, 11.385], [0.789, 3.607, 12.406], [0.944, 9.265, 12.605], [1.044, 14.775, 12.601], [3.552, 4.691, 12.403], [3.808, 10.107, 12.598], [3.708, 15.62, 12.601], [4.486, 1.813, 12.599], [4.587, 7.326, 12.6], [4.741, 12.987, 12.404], [1.823, 0.971, 12.605], [1.723, 6.481, 12.599], [1.979, 11.902, 12.406], [2.679, 2.938, 13.312], [2.766, 8.293, 13.475], [2.854, 13.653, 13.318], [-0.0, -0.001, 13.475], [-0.088, 5.359, 13.315], [0.086, 11.232, 13.308], [6.88, 8.24, 15.006], [5.625, 6.274, 15.058], [6.71, 12.531, 14.788], [5.443, 10.326, 15.055], [4.19, 8.359, 15.001], [8.49, 6.285, 14.871], [6.946, 16.534, 15.006], [5.336, 14.581, 14.872], [3.951, 12.359, 14.787], [8.107, 10.311, 14.872], [7.116, 20.826, 14.789], [5.72, 18.606, 14.872], [4.108, 16.655, 15.002], [8.203, 14.57, 15.06], [4.346, 20.654, 14.786], [8.383, 18.62, 15.057], [8.301, 8.304, 17.017], [6.98, 6.225, 16.997], [8.233, 12.463, 16.934], [6.895, 10.384, 16.998], [5.53, 8.309, 17.035], [4.172, 6.224, 16.999], [8.297, 16.604, 17.035], [6.847, 14.52, 16.998], [5.472, 12.448, 16.937], [4.082, 10.394, 16.994], [8.356, 20.743, 16.936], [6.932, 18.68, 16.998], [5.526, 16.599, 17.017], [4.125, 14.518, 16.999], [5.594, 20.758, 16.934], [4.214, 18.689, 16.994], [6.913, 8.293, 19.032], [5.531, 6.22, 19.032], [6.913, 12.441, 19.032], [5.531, 10.367, 19.032], [4.148, 8.293, 19.032], [8.296, 6.22, 19.032], [6.913, 16.588, 19.032], [5.531, 14.515, 19.032], [4.148, 12.441, 19.032], [8.296, 10.367, 19.032], [6.913, 20.736, 19.032], [5.531, 18.662, 19.032], [4.148, 16.588, 19.032], [8.296, 14.515, 19.032], [4.148, 20.736, 19.032], [8.296, 18.662, 19.032], [8.296, 8.293, 21.051], [6.913, 6.22, 21.051], [8.296, 12.441, 21.051], [6.913, 10.367, 21.051], [5.531, 8.293, 21.051], [4.148, 6.22, 21.051], [8.296, 16.588, 21.051], [6.913, 14.515, 21.051], [5.531, 12.441, 21.051], [4.148, 10.367, 21.051], [8.296, 20.736, 21.051], [6.913, 18.662, 21.051], [5.531, 16.588, 21.051], [4.148, 14.515, 21.051], [5.531, 20.736, 21.051], [4.148, 18.662, 21.051]]}, "notes_on_the_results": {"warnings": ["The ceramic's top, from which the height is taken, is at its highest B, and 0.25 Å above the bare face's. Of the atoms in its outer 1 Å, 2 of 6 B have risen by 0.25 to 0.26 Å and 4 of 12 Mo have sunk by 0.11 to 0.12 Å. The rest have kept their heights within 0.1 Å."]}, "run_times": ["search of a film's placings with PET-MAD (136 atoms): 254 s on 16 vCPUs (AMD EPYC).", "r²SCAN+rVV10 relaxation of a slab (136 atoms): 2,259 s on 60 vCPUs (AMD EPYC).", "r²SCAN+rVV10 relaxation of a slab, 5 runs (64 to 72 atoms): 87 to 1,260 s each on 16 vCPUs (AMD EPYC, Intel Xeon)."]}